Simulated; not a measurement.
{"material": "amorphous Y₀.₉La₀.₁O₀.₉₁N₀.₃₉ on monolayer MoS₂", "family": "amorphous insulators on monolayer channels", "design": {"channel": "MoS2", "host": "Y", "guest": "La", "share": 0.1, "nitrogen": 0.3}, "what": "one cell of amorphous Y₀.₉La₀.₁O₀.₉₁N₀.₃₉", "formula": "La4Y39N17O39", "method": "Quenched from the melt with the learned potential PET-MAD, which also gave the vibrations, and relaxed with its cell in r²SCAN (our DFT code). The gap with vibrations is from one snapshot, so its difference from the gap at rest is noisy. A gap is at Γ. It passes over one filled level for every 20 anions, and up to as many empty ones that are spread over fewer than ten atoms. The optical permittivity is from r²SCAN in VASP.", "check_against_measurements": {"summary": "This method failed its check, against 20 barriers for holes by photoemission on MoS₂ and WS₂ of one or more layers. A change of insulator was 1.31 eV off (root mean square), where 0.5 was allowed and predicting no change gives 1.28. The values were 1.0 eV off, and the worst, one each of TiO₂ and ZnO, 2.5 eV. Three changes of channel on silica were 0.95 eV off, against 0.57. Six conduction edges by internal photoemission were from 0.4 eV too low to 1.4 eV too high. These figures are from before hydrogen was tethered to the anions in the melt. The channel's gap, which the barrier for electrons subtracts, is unchecked, as are the density, the permittivity and the bonds.", "properties": {}}, "caveats": ["By our own rule, a cell is partly crystallised if its cations' strongest Bragg peak is over half a perfect crystal's. Glassy ones have 0.15 to 0.4 of it, and some lie between.", "The hybrid's gaps of these glasses can miss those of real films by about 2 eV either way. Silica's is 9.9 eV against a measured 8.9 (Afanas'ev and Stesmans, 2000)."], "quench_ps": 13.8, "partly_crystallised": false, "density_g_cm3": 5.054, "optical_permittivity_zz": 4.617, "gap_ev": {"r2scan": 2.63, "hse06": 3.359, "dielectric_dependent_pbe0": 3.833, "dielectric_dependent_pbe0_with_vibrations": 3.563}, "cations": {"La": {"anions_around": 6.0, "median_bond_angstrom": 2.522}, "Y": {"anions_around": 5.769, "median_bond_angstrom": 2.31}}, "largest_force_left_ev_angstrom": 0.048, "structure_from_learned_potential": {"lattice_angstrom": [[11.792, 0.0, 0.0], [0.0, 11.792, 0.0], [0.0, 0.0, 11.792]], "sites_fractional": [["O", 0.7819, 0.7261, 0.0889], ["Y", 0.5372, 0.3814, 0.8749], ["Y", 0.3166, 0.1971, 0.8715], ["O", 0.2649, 0.2639, 0.2758], ["N", 0.0542, 0.7115, 0.876], ["Y", 0.6183, 0.4064, 0.3], ["O", 0.481, 0.0014, 0.1402], ["Y", 0.1254, 0.1747, 0.409], ["Y", 0.2249, 0.6977, 0.9362], ["N", 0.7195, 0.0172, 0.031], ["Y", 0.1572, 0.8852, 0.2588], ["O", 0.9444, 0.9131, 0.6571], ["O", 0.7427, 0.5297, 0.9336], ["O", 0.0082, 0.176, 0.5542], ["N", 0.2468, 0.744, 0.1322], ["Y", 0.0829, 0.4573, 0.4464], ["O", 0.4887, 0.7696, 0.3834], ["O", 0.4409, 0.4856, 0.2396], ["Y", 0.0942, 0.6274, 0.2171], ["O", 0.7286, 0.5199, 0.2025], ["O", 0.4987, 0.5358, 0.9666], ["Y", 0.582, 0.8879, 0.2584], ["O", 0.9254, 0.1908, 0.783], ["O", 0.6178, 0.7477, 0.7092], ["Y", 0.3913, 0.9166, 0.4812], ["O", 0.9899, 0.0179, 0.0212], ["O", 0.8354, 0.8106, 0.8771], ["N", 0.4064, 0.526, 0.5441], ["Y", 0.8941, 0.3935, 0.2115], ["Y", 0.8939, 0.9154, 0.4004], ["Y", 0.0279, 0.5956, 0.7309], ["Y", 0.3666, 0.8883, 0.0498], ["N", 0.666, 0.5024, 0.4653], ["O", 0.4972, 0.2426, 0.1923], ["O", 0.4858, 0.8049, 0.9059], ["O", 0.0074, 0.3115, 0.3449], ["O", 0.0483, 0.0431, 0.2954], ["Y", 0.6666, 0.8909, 0.8972], ["O", 0.3151, 0.5853, 0.8114], ["O", 0.8122, 0.7491, 0.4816], ["N", 0.0065, 0.5184, 0.0906], ["Y", 0.5863, 0.1311, 0.7377], ["La", 0.0381, 0.9038, 0.845], ["O", 0.9629, 0.2668, 0.0782], ["Y", 0.6287, 0.61, 0.0728], ["Y", 0.0985, 0.1303, 0.1251], ["Y", 0.3859, 0.1087, 0.2699], ["O", 0.8474, 0.6129, 0.6887], ["Y", 0.2651, 0.6633, 0.5208], ["Y", 0.3688, 0.1898, 0.5592], ["O", 0.4636, 0.0568, 0.8884], ["Y", 0.4942, 0.6421, 0.8091], ["O", 0.2497, 0.015, 0.1542], ["N", 0.7668, 0.8826, 0.2766], ["Y", 0.0412, 0.3016, 0.6911], ["Y", 0.8596, 0.2664, 0.4634], ["O", 0.5114, 0.7465, 0.1461], ["N", 0.2198, 0.5561, 0.3511], ["N", 0.6933, 0.2312, 0.6014], ["N", 0.7107, 0.9901, 0.7459], ["Y", 0.0707, 0.3827, 0.9748], ["Y", 0.3945, 0.9042, 0.7717], ["O", 0.2794, 0.0706, 0.4377], ["Y", 0.5606, 0.1343, 0.0408], ["N", 0.9904, 0.7881, 0.2489], ["La", 0.5607, 0.6666, 0.5324], ["O", 0.2583, 0.8098, 0.3927], ["Y", 0.345, 0.4178, 0.3959], ["Y", 0.3763, 0.6727, 0.2565], ["Y", 0.8561, 0.9029, 0.1117], ["La", 0.8399, 0.1571, 0.9564], ["Y", 0.7966, 0.7983, 0.6842], ["Y", 0.6457, 0.143, 0.4181], ["N", 0.1484, 0.5424, 0.6033], ["O", 0.8144, 0.0703, 0.4636], ["N", 0.5128, 0.0196, 0.3806], ["Y", 0.5688, 0.3842, 0.5834], ["Y", 0.8969, 0.6328, 0.9668], ["O", 0.1906, 0.3122, 0.7955], ["N", 0.7529, 0.2814, 0.3084], ["Y", 0.8345, 0.5639, 0.5077], ["N", 0.2454, 0.885, 0.8849], ["N", 0.4308, 0.2876, 0.7247], ["O", 0.663, 0.2456, 0.893], ["O", 0.4852, 0.2827, 0.4421], ["La", 0.7915, 0.4264, 0.7737], ["Y", 0.2933, 0.4446, 0.6903], ["O", 0.4326, 0.2778, 0.9807], ["O", 0.2222, 0.315, 0.5217], ["O", 0.928, 0.4097, 0.5713], ["Y", 0.8514, 0.0768, 0.6504], ["O", 0.381, 0.7852, 0.6226], ["O", 0.5915, 0.4941, 0.7347], ["Y", 0.8235, 0.6906, 0.272], ["Y", 0.3559, 0.3465, 0.1319], ["O", 0.209, 0.2553, 0.0294], ["N", 0.9755, 0.4443, 0.826], ["O", 0.9425, 0.5481, 0.3467], ["O", 0.4289, 0.0369, 0.6415]]}, "structure_after_r2scan": {"lattice_angstrom": [[11.763, -0.499, 0.466], [-0.499, 11.587, 0.029], [0.466, 0.029, 11.816]], "sites_fractional": [["O", 0.8005, 0.689, 0.0986], ["Y", 0.5303, 0.3672, 0.8632], ["Y", 0.286, 0.1951, 0.8696], ["O", 0.2782, 0.272, 0.2778], ["N", 0.0677, 0.7267, 0.8651], ["Y", 0.6184, 0.3788, 0.2976], ["O", 0.4558, 0.0001, 0.1255], ["Y", 0.1323, 0.177, 0.4099], ["Y", 0.2061, 0.6687, 0.956], ["N", 0.7078, 0.004, 0.0572], ["Y", 0.1455, 0.8914, 0.2811], ["O", 0.9579, 0.8971, 0.6726], ["O", 0.7297, 0.526, 0.9278], ["O", 0.0045, 0.1897, 0.5524], ["N", 0.2392, 0.762, 0.1357], ["Y", 0.0869, 0.4526, 0.4413], ["O", 0.4625, 0.7642, 0.3582], ["O", 0.4685, 0.4919, 0.2299], ["Y", 0.0939, 0.6309, 0.2238], ["O", 0.7441, 0.4809, 0.1905], ["O", 0.4754, 0.4955, 0.9887], ["Y", 0.5828, 0.897, 0.2204], ["O", 0.9739, 0.1559, 0.7891], ["O", 0.6034, 0.7722, 0.7672], ["Y", 0.389, 0.9227, 0.4661], ["O", 0.9833, 0.017, 0.0309], ["O", 0.8298, 0.8141, 0.9067], ["N", 0.4221, 0.5327, 0.5322], ["Y", 0.8931, 0.3716, 0.2228], ["Y", 0.8686, 0.9072, 0.3945], ["Y", 0.0396, 0.6053, 0.7224], ["Y", 0.3216, 0.9259, 0.0292], ["N", 0.6815, 0.5317, 0.448], ["O", 0.5106, 0.2549, 0.1788], ["O", 0.3747, 0.785, 0.9018], ["O", 0.0185, 0.3021, 0.3363], ["O", 0.0331, 0.0406, 0.3147], ["Y", 0.6451, 0.8964, 0.9101], ["O", 0.3026, 0.5583, 0.8349], ["O", 0.7874, 0.7626, 0.5209], ["N", 0.0547, 0.5461, 0.0598], ["Y", 0.612, 0.1292, 0.7367], ["La", 0.0503, 0.9243, 0.8451], ["O", 0.9547, 0.2673, 0.075], ["Y", 0.631, 0.5733, 0.0797], ["Y", 0.0803, 0.1383, 0.1388], ["Y", 0.3864, 0.1159, 0.2639], ["O", 0.8573, 0.6184, 0.6958], ["Y", 0.2808, 0.6668, 0.5007], ["Y", 0.3679, 0.1899, 0.5702], ["O", 0.508, 0.0162, 0.8808], ["Y", 0.4782, 0.6371, 0.8481], ["O", 0.2291, 0.0339, 0.1613], ["N", 0.7466, 0.8462, 0.2775], ["Y", 0.047, 0.3113, 0.6902], ["Y", 0.8529, 0.2653, 0.4818], ["O", 0.5407, 0.7348, 0.0999], ["N", 0.2347, 0.5567, 0.3362], ["N", 0.7009, 0.2723, 0.6195], ["N", 0.7436, 0.0136, 0.78], ["Y", 0.0773, 0.3838, 0.9633], ["Y", 0.3966, 0.9111, 0.7595], ["O", 0.2822, 0.0751, 0.4386], ["Y", 0.5633, 0.1355, 0.0346], ["N", 0.9807, 0.7776, 0.2808], ["La", 0.5711, 0.6936, 0.507], ["O", 0.2324, 0.8247, 0.4166], ["Y", 0.3552, 0.4217, 0.3874], ["Y", 0.3839, 0.6708, 0.2194], ["Y", 0.8439, 0.8817, 0.0969], ["La", 0.8426, 0.1422, 0.9448], ["Y", 0.7949, 0.7902, 0.7168], ["Y", 0.634, 0.1278, 0.4408], ["N", 0.1607, 0.5388, 0.5978], ["O", 0.795, 0.0598, 0.4907], ["N", 0.5169, 0.0217, 0.3494], ["Y", 0.5715, 0.4084, 0.5783], ["Y", 0.9047, 0.623, 0.9589], ["O", 0.1822, 0.3217, 0.7985], ["N", 0.7517, 0.2661, 0.3298], ["Y", 0.8478, 0.5833, 0.5093], ["N", 0.2506, 1.0, 0.8515], ["N", 0.4204, 0.2886, 0.7236], ["O", 0.6668, 0.2458, 0.889], ["O", 0.4919, 0.2848, 0.4459], ["La", 0.7877, 0.4241, 0.7662], ["Y", 0.3015, 0.4502, 0.6847], ["O", 0.4265, 0.2418, 0.9751], ["O", 0.2271, 0.3136, 0.5263], ["O", 0.9301, 0.4228, 0.5706], ["Y", 0.8875, 0.0572, 0.6531], ["O", 0.3915, 0.7949, 0.6063], ["O", 0.573, 0.5083, 0.7378], ["Y", 0.8109, 0.6631, 0.2735], ["Y", 0.3684, 0.3534, 0.1136], ["O", 0.202, 0.2698, 0.0356], ["N", 0.971, 0.4452, 0.823], ["O", 0.948, 0.5311, 0.3433], ["O", 0.4772, 0.0468, 0.6106]]}, "run_times": ["r²SCAN and HSE06 on the channel in our DFT code, 2 runs (3 to 12 atoms): 8 to 30 s each on 16 vCPUs (AMD EPYC, Intel Xeon).", "melt, quench and vibrations of the glass with PET-MAD, 6 runs (99 atoms): 1,767 to 1,987 s each on 4 vCPUs (AMD EPYC).", "r²SCAN relaxation of the glass in our DFT code, 6 runs (99 atoms): 132 to 660 s each on 16 vCPUs (AMD EPYC, Intel Xeon).", "levels of the glass in our DFT code, once with HSE06 and twice with dielectric-dependent PBE0, 6 runs (99 atoms): 228 to 455 s each on 16 vCPUs (AMD EPYC).", "melt and quench of the film with PET-MAD, 16 runs (122 atoms): 691 to 2,136 s each on 4 vCPUs (AMD EPYC, Intel Xeon).", "relaxation of the sheet on the film with PET-MAD and D3, 16 runs (158 atoms): 229 to 1,014 s each on 4 vCPUs (AMD EPYC, Intel Xeon).", "r²SCAN+rVV10 relaxation of the stack in our DFT code, 16 runs (158 atoms): 66 to 253 s each on 16 vCPUs (AMD EPYC, Intel Xeon)."]}